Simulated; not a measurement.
{"formula": "Sr2FeAlO5", "space_group": "Cmc2_1", "property": "band gap", "method": {"name": "HSE06, without phonons or spin–orbit coupling", "program": "dft", "known_error": "In our tests on 44 magnetic insulators of 3d metals, HSE06 missed the measured gap, mostly an edge of absorption, by 0.7 eV on average, and was usually too wide."}, "notes": ["Whether the gap is direct is judged in the zone of the magnetic cell, which is twice as large as the crystal's primitive cell and folds its bands.", "Excitations within a partly filled d shell can absorb light far below this gap.", "The remaining notes are on the crystal's structure and ground state.", "r²SCAN+U can choose the wrong magnetic order, or give one to a crystal that really has none."], "structure": {"cell": {"a": 3.205, "b": 14.14, "c": 10.3}, "sites": [["Sr", "4a", 0, 0.1095, 0], ["Sr", "4a", 0, 0.1336, 0.3684], ["Fe", "4a", 0, 0.2176, 0.6547], ["Al", "4a", 0, 0.4416, 0.2344], ["O", "4a", 0, 0.0488, 0.6555], ["O", "4a", 0, 0.2893, 0.0326], ["O", "4a", 0, 0.3191, 0.2858], ["O", "4a", 0, 0.3487, 0.6774], ["O", "4a", 0, 0.4994, 0.3838]], "relaxed_in": "r²SCAN+U (U = 2.5 eV on Fe)", "starting_structure": "a calculated one from the Alexandria database"}, "values": {"band_gap_eV": 3.65, "gap_type": "direct", "least_direct_gap_eV": 3.65, "sizes_of_the_largest_moments_within_atomic_spheres_μB": {"Fe": 3.84, "O": 0.22}}, "ground_state": {"method": "r²SCAN+U", "program": "dft", "energy_above_hull_meV_per_atom": 90, "band_gap_eV": 2.66, "magnetic_order": "antiferromagnetic"}, "run_times": {"this_property": ["HSE06 single point with band energies (36 atoms, 20 k-points, bands at 6 k-points, spin-polarised): 1.9 min on 16 vCPUs (AMD EPYC)."]}}